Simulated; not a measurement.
{"material": "amorphous Hf₀.₉La₀.₁O₁.₆₇N₀.₁₉ on GaN", "family": "amorphous insulators on GaN and silicon carbide", "design": {"channel": "GaN", "host": "Hf", "guest": "La", "share": 0.1, "nitrogen": 0.1}, "what": "one cell of amorphous Hf₀.₉La₀.₁O₁.₆₇N₀.₁₉", "formula": "Hf32La3N7O58", "method": "Quenched from the melt with the learned potential PET-MAD, which also gave the vibrations, and relaxed with its cell in r²SCAN (our DFT code). The gap with vibrations is from one snapshot, so its difference from the gap at rest is noisy. A gap is at Γ. It passes over one filled level for every 20 anions, and up to as many empty ones that are spread over fewer than ten atoms. The optical permittivity is from r²SCAN in VASP.", "check_against_measurements": {"summary": "Barriers for holes were compared with 18 photoemission values from three groups, mostly of simple oxides on GaN. A change of insulator within one group's values was 0.63 eV off, against 1.03 eV for predicting no change, but among the metal oxides alone it was hardly better than predicting no change. Barriers for electrons failed the same check (1.6 eV off, no better than no change), and oxynitrides, the interface's own dipole and the other properties are unchecked.", "properties": {"barrier for holes": {"bar": "missed, with an error in a change of 0.63 eV, where 0.5 was allowed and predicting no change gives 1.03", "least_change_taken_as_resolved": "0.65 eV"}}, "failed": {"barrier for electrons": "an error in a change of 1.63 eV, against a bar of 0.50 and 1.60 for predicting no change"}}, "known_limit": "Against 12 measured cases on GaN and SiC, ten of this method's conduction edges were within about 0.8 eV, as often high as low. MgO's was about 3 eV too low, and that of an oxide of Al and Ti 1.5 eV too high. So a change in the barrier for electrons between insulators was no better than predicting none.", "caveats": ["By our own rule, a cell is partly crystallised if its cations' strongest Bragg peak is over half a perfect crystal's. Glassy ones have 0.15 to 0.4 of it, and some lie between.", "The hybrid's gaps of these glasses can miss those of real films by about 2 eV either way. Silica's is 9.9 eV against a measured 8.9 (Afanas'ev and Stesmans, 2000), and MgO's barriers on GaN are 2.3 eV for holes and 0.1 for electrons, against a measured 1.2 and 2.8 (Supardan and colleagues, 2019)."], "quench_ps": 13.8, "partly_crystallised": false, "density_g_cm3": 8.867, "optical_permittivity_zz": 4.544, "gap_ev": {"r2scan": 3.753, "hse06": 4.704, "dielectric_dependent_pbe0": 5.202, "dielectric_dependent_pbe0_with_vibrations": 5.084}, "cations": {"Hf": {"anions_around": 6.156, "median_bond_angstrom": 2.107}, "La": {"anions_around": 7.667, "median_bond_angstrom": 2.526}}, "largest_force_left_ev_angstrom": 0.045, "structure_from_learned_potential": {"lattice_angstrom": [[11.05, 0.0, 0.0], [0.0, 11.05, 0.0], [0.0, 0.0, 11.05]], "sites_fractional": [["Hf", 0.7644, 0.3255, 0.1568], ["Hf", 0.482, 0.4685, 0.1301], ["Hf", 0.9522, 0.4367, 0.4076], ["Hf", 0.3124, 0.7316, 0.0764], ["Hf", 0.9224, 0.6374, 0.1876], ["O", 0.8062, 0.5152, 0.2638], ["O", 0.8963, 0.8784, 0.6429], ["Hf", 0.8142, 0.8051, 0.7971], ["O", 0.5163, 0.5527, 0.2934], ["O", 0.1913, 0.8121, 0.6314], ["O", 0.2942, 0.4906, 0.4578], ["O", 0.7443, 0.0147, 0.3972], ["O", 0.9178, 0.777, 0.3091], ["Hf", 0.446, 0.2226, 0.2604], ["O", 0.8275, 0.3213, 0.9609], ["O", 0.2455, 0.1596, 0.2822], ["O", 0.1876, 0.3917, 0.0253], ["O", 0.6486, 0.9482, 0.0879], ["Hf", 0.0138, 0.3887, 0.996], ["O", 0.3533, 0.8097, 0.251], ["La", 0.4045, 0.3386, 0.5956], ["O", 0.7142, 0.7366, 0.6633], ["Hf", 0.1497, 0.1478, 0.4552], ["N", 0.5941, 0.3371, 0.249], ["Hf", 0.0757, 0.6831, 0.9057], ["O", 0.4569, 0.034, 0.2545], ["Hf", 0.0671, 0.9289, 0.6927], ["Hf", 0.5762, 0.0518, 0.4631], ["O", 0.5946, 0.4204, 0.5417], ["O", 0.2539, 0.9911, 0.4516], ["O", 0.6966, 0.1284, 0.588], ["O", 0.8202, 0.7517, 0.0878], ["O", 0.7795, 0.1537, 0.1173], ["O", 0.0383, 0.1779, 0.0202], ["N", 0.2912, 0.6411, 0.9171], ["Hf", 0.1103, 0.9808, 0.9889], ["Hf", 0.6787, 0.404, 0.8709], ["O", 0.1295, 0.5942, 0.7523], ["O", 0.4533, 0.8299, 0.9946], ["O", 0.0966, 0.0039, 0.1861], ["Hf", 0.1024, 0.2066, 0.7399], ["O", 0.8273, 0.536, 0.5117], ["O", 0.6586, 0.7558, 0.8916], ["O", 0.79, 0.4469, 0.7343], ["O", 0.0119, 0.8479, 0.8507], ["Hf", 0.4883, 0.7232, 0.3575], ["Hf", 0.4281, 0.2386, 0.9058], ["Hf", 0.2225, 0.4741, 0.2972], ["O", 0.3373, 0.5121, 0.6947], ["O", 0.2109, 0.2468, 0.5865], ["Hf", 0.6793, 0.5609, 0.6324], ["O", 0.1134, 0.3288, 0.3526], ["N", 0.9807, 0.1291, 0.3557], ["Hf", 0.8575, 0.1258, 0.9393], ["N", 0.0633, 0.3825, 0.8122], ["O", 0.0655, 0.5348, 0.5389], ["O", 0.0547, 0.5535, 0.2955], ["O", 0.5114, 0.6343, 0.0571], ["O", 0.6231, 0.6418, 0.4692], ["Hf", 0.477, 0.688, 0.8587], ["Hf", 0.9704, 0.4925, 0.6938], ["O", 0.0356, 0.0842, 0.5889], ["N", 0.9966, 0.5711, 0.0271], ["O", 0.9114, 0.6474, 0.7926], ["O", 0.4809, 0.033, 0.6279], ["O", 0.4358, 0.793, 0.7243], ["Hf", 0.6575, 0.4663, 0.3779], ["Hf", 0.4807, 0.0029, 0.0567], ["Hf", 0.3666, 0.8789, 0.5854], ["O", 0.4651, 0.1906, 0.0766], ["O", 0.3056, 0.5837, 0.1775], ["O", 0.9519, 0.3418, 0.1755], ["O", 0.4227, 0.4154, 0.9553], ["O", 0.7467, 0.0016, 0.8357], ["N", 0.1554, 0.0428, 0.8145], ["O", 0.1431, 0.799, 0.0428], ["O", 0.292, 0.2814, 0.7988], ["O", 0.2927, 0.9896, 0.0714], ["O", 0.4727, 0.1986, 0.439], ["Hf", 0.6436, 0.7687, 0.0784], ["Hf", 0.2704, 0.9745, 0.2575], ["Hf", 0.0691, 0.1971, 0.2083], ["La", 0.8522, 0.9613, 0.2085], ["O", 0.3476, 0.365, 0.2197], ["O", 0.9264, 0.9766, 0.0112], ["O", 0.8013, 0.3125, 0.381], ["O", 0.3525, 0.7196, 0.4937], ["N", 0.5836, 0.2608, 0.8057], ["O", 0.929, 0.1657, 0.7839], ["Hf", 0.2502, 0.4614, 0.8626], ["Hf", 0.8626, 0.174, 0.4921], ["O", 0.4791, 0.0578, 0.8809], ["Hf", 0.2294, 0.6123, 0.5889], ["O", 0.5179, 0.8791, 0.4652], ["Hf", 0.6118, 0.0844, 0.7501], ["La", 0.7835, 0.7958, 0.468], ["O", 0.6549, 0.4392, 0.0487], ["O", 0.6326, 0.7789, 0.2645], ["O", 0.5785, 0.5432, 0.7898], ["O", 0.9542, 0.3208, 0.5615]]}, "structure_after_r2scan": {"lattice_angstrom": [[10.636, 0.02, -0.163], [0.02, 11.346, -0.065], [-0.163, -0.065, 11.105]], "sites_fractional": [["Hf", 0.7652, 0.324, 0.1579], ["Hf", 0.4825, 0.4686, 0.1294], ["Hf", 0.96, 0.4323, 0.4135], ["Hf", 0.3153, 0.7239, 0.0816], ["Hf", 0.9275, 0.6357, 0.1971], ["O", 0.8127, 0.5189, 0.2782], ["O", 0.8847, 0.8845, 0.6427], ["Hf", 0.8082, 0.8124, 0.7963], ["O", 0.5231, 0.5519, 0.2893], ["O", 0.1845, 0.8184, 0.6254], ["O", 0.3079, 0.4882, 0.4634], ["O", 0.7434, 0.0115, 0.396], ["O", 0.9247, 0.7748, 0.3142], ["Hf", 0.4464, 0.2236, 0.2571], ["O", 0.8217, 0.3197, 0.9632], ["O", 0.2464, 0.158, 0.2808], ["O", 0.1956, 0.3904, 0.0184], ["O", 0.6541, 0.9436, 0.0926], ["Hf", 0.0133, 0.3938, 0.9952], ["O", 0.3539, 0.8144, 0.2478], ["La", 0.4113, 0.3327, 0.6006], ["O", 0.7042, 0.7393, 0.6642], ["Hf", 0.1527, 0.1429, 0.4533], ["N", 0.5933, 0.3402, 0.2479], ["Hf", 0.0753, 0.6846, 0.9079], ["O", 0.4666, 0.0364, 0.2612], ["Hf", 0.0623, 0.9335, 0.6912], ["Hf", 0.5664, 0.0442, 0.45], ["O", 0.5936, 0.4268, 0.5451], ["O", 0.2566, 0.988, 0.4447], ["O", 0.6902, 0.1315, 0.5796], ["O", 0.8275, 0.7496, 0.0917], ["O", 0.7833, 0.1559, 0.1187], ["O", 0.0375, 0.1792, 0.0193], ["N", 0.2872, 0.6361, 0.9212], ["Hf", 0.1105, 0.9802, 0.9831], ["Hf", 0.666, 0.4063, 0.8749], ["O", 0.1286, 0.598, 0.7512], ["O", 0.4482, 0.8302, 0.9977], ["O", 0.0927, 0.0047, 0.1829], ["Hf", 0.0929, 0.2136, 0.7336], ["O", 0.834, 0.5301, 0.5296], ["O", 0.6558, 0.7607, 0.8948], ["O", 0.7858, 0.451, 0.747], ["O", 0.016, 0.8496, 0.8475], ["Hf", 0.4853, 0.7157, 0.3556], ["Hf", 0.425, 0.2339, 0.906], ["Hf", 0.2306, 0.4712, 0.3041], ["O", 0.3417, 0.507, 0.6984], ["O", 0.2145, 0.2386, 0.5861], ["Hf", 0.677, 0.5651, 0.6388], ["O", 0.1192, 0.3281, 0.3555], ["N", 0.978, 0.1322, 0.3497], ["Hf", 0.8564, 0.1313, 0.9395], ["N", 0.0593, 0.388, 0.8109], ["O", 0.0742, 0.5247, 0.543], ["O", 0.0613, 0.5515, 0.3058], ["O", 0.5094, 0.6356, 0.0595], ["O", 0.6238, 0.6384, 0.4703], ["Hf", 0.4734, 0.69, 0.8594], ["Hf", 0.9657, 0.5009, 0.6952], ["O", 0.0289, 0.083, 0.5816], ["N", 0.0027, 0.5713, 0.0305], ["O", 0.9063, 0.6542, 0.793], ["O", 0.4767, 0.0242, 0.6199], ["O", 0.4235, 0.7804, 0.719], ["Hf", 0.6604, 0.4643, 0.3827], ["Hf", 0.4842, 0.0034, 0.049], ["Hf", 0.3637, 0.8727, 0.5788], ["O", 0.4705, 0.1855, 0.0762], ["O", 0.3076, 0.5855, 0.1894], ["O", 0.9575, 0.3482, 0.1746], ["O", 0.44, 0.409, 0.9493], ["O", 0.7421, 0.0018, 0.8306], ["N", 0.1467, 0.0503, 0.8129], ["O", 0.1474, 0.8028, 0.0416], ["O", 0.2851, 0.281, 0.7983], ["O", 0.2937, 0.0011, 0.0706], ["O", 0.4711, 0.2001, 0.4361], ["Hf", 0.6454, 0.7684, 0.0823], ["Hf", 0.2722, 0.9754, 0.2539], ["Hf", 0.0672, 0.1987, 0.2066], ["La", 0.8612, 0.96, 0.2089], ["O", 0.3443, 0.3631, 0.2124], ["O", 0.9223, 0.9795, 0.0052], ["O", 0.8027, 0.3159, 0.3815], ["O", 0.3454, 0.7165, 0.4858], ["N", 0.5781, 0.2593, 0.8], ["O", 0.9156, 0.1742, 0.7804], ["Hf", 0.2487, 0.4602, 0.8583], ["Hf", 0.8596, 0.1724, 0.4907], ["O", 0.4798, 0.0589, 0.8772], ["Hf", 0.236, 0.609, 0.592], ["O", 0.522, 0.87, 0.4622], ["Hf", 0.6103, 0.0877, 0.7395], ["La", 0.7786, 0.7957, 0.4669], ["O", 0.6618, 0.4472, 0.0552], ["O", 0.6343, 0.7733, 0.2664], ["O", 0.5752, 0.5496, 0.7938], ["O", 0.9613, 0.3115, 0.5635]]}, "run_times": ["r²SCAN and HSE06 on the channel's crystal in our DFT code (4 atoms): 11 s on 16 vCPUs (Intel Xeon).", "melt, quench and vibrations of the glass with PET-MAD, 6 runs (100 atoms): 1,601 to 2,308 s each on 4 vCPUs (AMD EPYC).", "r²SCAN relaxation of the glass in our DFT code, 6 runs (100 atoms): 247 to 992 s each on 16 vCPUs (Intel Xeon).", "levels of the glass in our DFT code, once with HSE06 and twice with dielectric-dependent PBE0, 6 runs (100 atoms): 444 to 2,434 s each on 16 vCPUs (AMD EPYC, Intel Xeon).", "melt and quench of the insulator on the channel with PET-MAD, 10 runs (282 atoms): 756 to 1,665 s each on 16 vCPUs (AMD EPYC, Intel Xeon).", "r²SCAN relaxation of the stack in our DFT code, 10 runs (372 atoms): 411 to 921 s each on 16 vCPUs (AMD EPYC, Intel Xeon)."]}